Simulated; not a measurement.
{"material": "amorphous Si₇₃Ca₁₆Al₁₁ oxide", "family": "silicate glasses and oxynitrides", "design": {"base": "Si", "second": "Ca", "second_percent": 16, "third": "Al", "third_percent": 11, "fourth": null, "fourth_percent": 0, "nitrogen": 0}, "nominal_atomic_percent": {"Al": 3.95, "Ca": 5.75, "O": 64.09, "Si": 26.21}, "method": "One cell of this glass, which learned potentials quenched from the melt and DFT then relaxed. One cell's values scatter about the glass's. Springs kept the hot anions from pairing. So fast a quench leaves more disorder than a real glass has, and the composition may really crystallise or unmix. VASP then calculated the cells in r²SCAN+rVV10 at one k-point, without spin. A cell counts as relaxed if no force is over 0.15 eV/Å. A learned potential proposes how the ions follow a strain or a field, and directions in which it slides are pinned. That can leave one cell's modulus a fifth too high. The moduli are Voigt's averages, an upper bound. Neighbours are counted within 1.32 times the cation's usual distance to its three nearest anions, and their means are over the cations. The mean bond length averages each kind of bond's median. The formation energy is from the elements' crystals and molecules, whose runs had their own cutoff and k-meshes, with no correction. The electrons' responses are plain r²SCAN's. The spectrum is of independent electrons on a finer mesh, with the empty bands raised by HSE06's shift. Tauc's line is fitted where α is 30,000 to 200,000 per cm, and no gap is given where it ends well below the cells' lowest transitions. The index is at 633 nm, from ε∞ in a finite field, with that spectrum's dispersion.", "check_against_measurements": {"summary": "Against measurements on dense films and bulk glasses of oxides and oxynitrides, this method's mean error, and its root-mean-square error in a change, were: density 1% low and 5% (45 cases); Young's modulus 18% low and 21% (29 cases); index 1% high and 3% (34 cases); dielectric constant κ 3% low and 37% (76 cases); Tauc gap 13% low and 23% (31 cases, and 1 with no value). Over amorphous materials of all sorts, they were 1% high and 2% for 50 bond lengths, and 1% high and 13% for 53 coordination numbers. No formation energy or thermal conductivity was compared.", "properties": {"density": {"bar": "met", "least_change_taken_as_resolved": "12%"}, "Young's modulus": {"bar": "missed, with an error in a change of 21% (23% among films), against a bar of 11% and 64% for predicting no change", "least_change_taken_as_resolved": "26%"}, "refractive index": {"bar": "missed, with an error in a change of 4.1% among films, against a bar of 3.5% and 19% for predicting no change", "least_change_taken_as_resolved": "7%"}, "dielectric constant κ": {"bar": "missed, with an error in a change of 37% (45% among films), against a bar of 15% and 90% for predicting no change", "least_change_taken_as_resolved": "57%"}, "Tauc gap": {"bar": "missed, with an error in a change of 23%, against a bar of 9% and 39% for predicting no change", "least_change_taken_as_resolved": "26%"}, "mean bond length": {"bar": "missed, with an error in a change of 2.7% among films, against a bar of 2% and 22% for predicting no change", "least_change_taken_as_resolved": "4%"}, "mean coordination number": {"bar": "missed, with an error in a change of 13% (15% among films), against a bar of 10% and 69% for predicting no change", "least_change_taken_as_resolved": "17%"}}}, "atoms_in_the_cell": {"Al": 4, "Ca": 5, "O": 63, "Si": 26}, "density_g_per_cm3": 2.53, "youngs_modulus_gpa": 78.065, "mean_coordination": 4.4, "mean_bond_length_angstrom": 1.811, "formation_energy_ev_per_atom": -3.061, "static_dielectric_constant": 6.361, "refractive_index": 1.542, "tauc_gap_ev": 6.909, "bulk_modulus_gpa": 56.206, "shear_modulus_gpa": 30.77, "electronic_dielectric_constant": 2.35, "hse06_gap_between_levels_at_gamma_ev": 5.831, "failures": [], "structure_from_the_learned_potential": {"cubic_cell_side_angstrom": 11.053, "positions_angstrom": {"Al": [[0.588, 8.971, 0.905], [2.005, 0.51, 10.135], [5.726, 2.59, 5.167], [8.192, 7.05, 2.982]], "Ca": [[3.035, 1.763, 6.805], [9.282, 3.391, 1.124], [3.371, 9.936, 1.55], [9.013, 1.494, 4.938], [4.976, 9.944, 9.419]], "O": [[3.937, 6.055, 5.828], [2.727, 8.106, 4.922], [7.402, 2.774, 7.949], [5.049, 8.947, 0.307], [3.202, 0.993, 0.383], [9.717, 10.271, 5.952], [5.924, 4.875, 7.039], [0.069, 4.984, 0.702], [6.804, 4.811, 9.471], [10.144, 1.439, 1.1], [9.336, 5.706, 10.167], [3.42, 4.243, 7.746], [1.455, 1.666, 5.33], [1.585, 10.13, 0.101], [6.2, 3.624, 3.391], [5.69, 1.162, 4.212], [9.204, 6.324, 1.715], [5.473, 6.429, 0.014], [10.919, 7.638, 0.052], [6.659, 0.601, 9.107], [10.486, 9.859, 1.835], [7.951, 8.622, 6.565], [10.476, 7.854, 6.321], [4.316, 2.747, 1.941], [10.035, 1.361, 7.485], [5.961, 10.521, 2.312], [2.971, 2.067, 9.062], [0.53, 1.337, 9.626], [1.5, 10.286, 4.123], [6.403, 4.17, 0.891], [10.379, 3.638, 8.894], [2.292, 1.238, 2.792], [4.264, 7.391, 2.199], [8.578, 5.111, 7.673], [4.026, 10.156, 3.977], [5.328, 1.726, 6.844], [1.916, 4.417, 9.892], [5.595, 9.554, 7.42], [7.455, 0.298, 6.656], [4.446, 4.048, 10.207], [7.778, 5.674, 4.025], [1.87, 3.226, 1.168], [1.831, 8.171, 1.956], [10.74, 0.889, 3.553], [6.848, 7.671, 2.017], [1.335, 6.12, 5.947], [8.946, 1.715, 9.867], [9.016, 10.395, 8.788], [2.572, 5.801, 0.949], [8.883, 3.281, 3.312], [7.714, 10.738, 0.189], [6.458, 9.756, 4.848], [2.447, 5.997, 3.527], [7.407, 3.208, 5.4], [1.73, 8.064, 7.691], [8.45, 0.19, 2.735], [2.786, 10.417, 8.894], [4.269, 3.515, 5.424], [2.736, 10.233, 6.413], [0.425, 10.237, 7.841], [11.014, 6.093, 8.174], [6.805, 1.791, 1.437], [8.978, 8.21, 4.11]], "Si": [[8.152, 0.308, 9.805], [10.324, 2.037, 8.999], [7.241, 0.243, 1.658], [3.189, 3.639, 9.253], [5.737, 4.914, 10.657], [4.398, 4.688, 6.52], [6.664, 1.372, 7.633], [0.599, 7.045, 7.054], [1.252, 0.858, 4.006], [10.046, 0.289, 2.159], [7.708, 4.096, 4.025], [2.611, 6.516, 5.042], [6.797, 9.758, 6.445], [5.57, 10.674, 3.898], [9.272, 8.652, 5.602], [2.759, 9.673, 4.886], [10.133, 6.32, 0.424], [1.622, 4.625, 0.412], [2.909, 2.064, 1.547], [5.514, 7.637, 1.137], [10.013, 10.766, 7.503], [9.829, 5.159, 8.718], [7.157, 4.382, 7.959], [5.876, 3.037, 1.919], [2.735, 6.853, 2.162], [1.926, 9.677, 7.751]]}}, "structure_relaxed_by_dft": {"cubic_cell_side_angstrom": 11.033, "positions_angstrom": {"Al": [[0.585, 8.967, 0.907], [2.024, 0.516, 10.108], [5.711, 2.576, 5.137], [8.173, 7.04, 2.985]], "Ca": [[3.032, 1.772, 6.785], [9.253, 3.417, 1.13], [3.355, 9.924, 1.544], [9.099, 1.571, 5.015], [4.986, 9.92, 9.402]], "O": [[3.93, 6.061, 5.808], [2.632, 8.076, 4.912], [7.393, 2.769, 7.938], [5.026, 8.933, 0.314], [3.207, 0.992, 0.391], [9.73, 10.257, 5.934], [5.927, 4.875, 7.003], [0.064, 4.992, 0.684], [6.791, 4.808, 9.44], [10.079, 1.458, 1.101], [9.293, 5.702, 10.148], [3.438, 4.236, 7.731], [1.425, 1.676, 5.34], [1.577, 10.12, 0.091], [6.201, 3.593, 3.39], [5.582, 1.148, 4.198], [9.166, 6.285, 1.718], [5.475, 6.418, 0.023], [10.867, 7.647, 0.061], [6.652, 0.593, 9.082], [10.48, 9.864, 1.845], [7.962, 8.612, 6.543], [10.488, 7.838, 6.301], [4.299, 2.765, 1.943], [10.031, 1.354, 7.475], [5.928, 10.487, 2.301], [2.983, 2.051, 9.049], [0.547, 1.347, 9.621], [1.468, 10.281, 4.117], [6.413, 4.154, 0.888], [10.352, 3.635, 8.884], [2.285, 1.245, 2.798], [4.263, 7.358, 2.209], [8.574, 5.106, 7.637], [3.998, 10.081, 3.955], [5.321, 1.721, 6.822], [1.908, 4.404, 9.854], [5.598, 9.548, 7.402], [7.459, 0.3, 6.629], [4.441, 4.039, 10.204], [7.737, 5.675, 4.029], [1.852, 3.22, 1.156], [1.827, 8.154, 1.946], [10.709, 0.923, 3.545], [6.844, 7.678, 2.018], [1.33, 6.057, 5.955], [8.928, 1.703, 9.847], [9.005, 10.362, 8.769], [2.571, 5.791, 0.927], [8.885, 3.29, 3.319], [7.698, 10.695, 0.187], [6.447, 9.735, 4.826], [2.426, 5.965, 3.509], [7.394, 3.193, 5.397], [1.753, 8.03, 7.685], [8.419, 0.181, 2.741], [2.808, 10.394, 8.879], [4.261, 3.514, 5.401], [2.732, 10.207, 6.394], [0.44, 10.202, 7.841], [10.997, 6.093, 8.186], [6.773, 1.768, 1.427], [8.991, 8.188, 4.087]], "Si": [[8.139, 0.293, 9.787], [10.311, 2.033, 8.995], [7.218, 0.22, 1.656], [3.197, 3.628, 9.235], [5.74, 4.904, 10.637], [4.4, 4.69, 6.495], [6.659, 1.367, 7.608], [0.613, 7.018, 7.05], [1.236, 0.873, 4.006], [10.007, 0.308, 2.166], [7.697, 4.093, 4.029], [2.585, 6.482, 5.028], [6.799, 9.741, 6.419], [5.53, 10.636, 3.885], [9.285, 8.641, 5.578], [2.722, 9.64, 4.868], [10.091, 6.319, 0.423], [1.613, 4.62, 0.393], [2.899, 2.069, 1.548], [5.508, 7.626, 1.143], [10.011, 10.735, 7.493], [9.804, 5.155, 8.705], [7.152, 4.378, 7.93], [5.864, 3.024, 1.912], [2.73, 6.832, 2.152], [1.943, 9.648, 7.742]]}}, "run_times": ["melt and quench on the learned potential PET-MAD-S 1.6, 6 runs (98 to 103 atoms): 3,643 to 4,007 s each on 4 vCPUs (AMD EPYC, Intel Xeon).", "r²SCAN+rVV10 relaxation in VASP, 6 runs (98 to 103 atoms): 202 to 1,079 s each on 16 vCPUs (AMD EPYC, Intel Xeon).", "r²SCAN response to a field in VASP, 4 runs (98 to 100 atoms): 882 to 1,726 s each on 16 vCPUs (AMD EPYC, Intel Xeon).", "r²SCAN response to a field in VASP (again, by damped steps, as the Born charges had missed their sum rule), 3 runs (100 atoms): 2,547 to 3,346 s each on 16 vCPUs (AMD EPYC).", "r²SCAN+rVV10 force constants in VASP, 4 runs (98 to 100 atoms): 485 to 1,166 s each on 16 vCPUs (AMD EPYC).", "r²SCAN+rVV10 elastic constants in VASP, 6 runs (98 to 103 atoms): 692 to 1,265 s each on 16 vCPUs (AMD EPYC, Intel Xeon).", "HSE06 levels in VASP, 4 runs (98 to 100 atoms): 129 to 198 s each on 16 vCPUs (AMD EPYC, Intel Xeon).", "r²SCAN optical spectrum in VASP, 4 runs (98 to 100 atoms): 388 to 787 s each on 16 vCPUs (AMD EPYC, Intel Xeon)."]}